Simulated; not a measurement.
{"formula": "MgHgSn2P4", "space_group": "I-4", "property": "infrared spectrum", "method": {"name": "r²SCAN+rVV10, from the harmonic vibrations at Γ and the Born charges, with the response to a field in r²SCAN", "program": "dft", "known_error": "In our tests of r²SCAN on 200 measured infrared and Raman lines of 41 crystals, half of the frequencies were within 1.6% and nine in ten within 7%, soft ones worst, but no intensity was compared with a measurement."}, "notes": ["By symmetry, the optical modes are 3A, seen in Raman spectra alone; and 6B + 6E, seen in both Raman and infrared spectra.", "Only a few kinds of bond are examined in naming a mode's motion, so it may also stretch others.", "The lines are at their harmonic, transverse frequencies. Stability away from Γ wasn't calculated. Intensities are areas, averaged over directions and for a mole of the formula as it's written. A relative one has the largest as 100, and is null where symmetry forbids the line. Brackets give the direction of the field that is absorbed. Only the main shares of the kinetic energy are given.", "The values leave out spin–orbit coupling.", "The remaining notes are on the crystal's structure and ground state.", "Without spin–orbit coupling, a narrow gap in r²SCAN+rVV10 of a compound of Sb, Te, Hg or Tl can be too wide as well as too narrow."], "caution": "Some of these results are doubtful; see the notes after them.", "values": {"infrared_active_lines": 12, "strongest_line_cm-1": 288, "its_intensity_km_per_mol": 792, "total_intensity_km_per_mol": 3039, "highest_polar_longitudinal_frequency_cm-1": 380, "lines": [{"frequency_cm-1": 51, "symmetry": "E (⊥ c)", "relative_intensity": 2, "raman_active": true, "kinetic_energy": "Hg 50%, Sn 27%, P 16%"}, {"frequency_cm-1": 53, "symmetry": "B (∥ c)", "relative_intensity": 0, "raman_active": true, "kinetic_energy": "Hg 56%, Sn 35%"}, {"frequency_cm-1": 101, "symmetry": "E (⊥ c)", "relative_intensity": 0, "raman_active": true, "kinetic_energy": "Sn 72%, P 16%"}, {"frequency_cm-1": 115, "symmetry": "B (∥ c)", "relative_intensity": 1, "raman_active": true, "kinetic_energy": "Sn 56%, Mg 24%, P 20%"}, {"frequency_cm-1": 187, "symmetry": "E (⊥ c)", "relative_intensity": 5, "raman_active": true, "kinetic_energy": "P 34%, Mg 33%, Sn 26%"}, {"frequency_cm-1": 196, "symmetry": "B (∥ c)", "relative_intensity": 8, "raman_active": true, "kinetic_energy": "Sn 42%, P 29%, Mg 22%"}, {"frequency_cm-1": 283, "symmetry": "A", "relative_intensity": null, "raman_active": true, "kinetic_energy": "P 100%"}, {"frequency_cm-1": 288, "symmetry": "E (⊥ c)", "relative_intensity": 100, "raman_active": true, "kinetic_energy": "P 74%, Sn 17%", "motion": "stretches Sn–P"}, {"frequency_cm-1": 298, "symmetry": "B (∥ c)", "relative_intensity": 68, "raman_active": true, "kinetic_energy": "P 70%, Mg 16%", "motion": "stretches Sn–P"}, {"frequency_cm-1": 298, "symmetry": "A", "relative_intensity": null, "raman_active": true, "kinetic_energy": "P 100%", "motion": "stretches Sn–P"}, {"frequency_cm-1": 327, "symmetry": "A", "relative_intensity": null, "raman_active": true, "kinetic_energy": "P 100%", "motion": "stretches Sn–P"}, {"frequency_cm-1": 335, "symmetry": "E (⊥ c)", "relative_intensity": 57, "raman_active": true, "kinetic_energy": "P 84%", "motion": "stretches Sn–P"}, {"frequency_cm-1": 348, "symmetry": "B (∥ c)", "relative_intensity": 31, "raman_active": true, "kinetic_energy": "P 87%", "motion": "stretches Sn–P"}, {"frequency_cm-1": 355, "symmetry": "E (⊥ c)", "relative_intensity": 95, "raman_active": true, "kinetic_energy": "P 55%, Mg 42%", "motion": "stretches Mg–P"}, {"frequency_cm-1": 371, "symmetry": "B (∥ c)", "relative_intensity": 16, "raman_active": true, "kinetic_energy": "P 65%, Mg 34%", "motion": "stretches Mg–P"}]}, "structure": {"cell": {"a": 5.889, "c": 11.505}, "sites": [["Mg", "2a", 0, 0, 0], ["Hg", "2c", 0, 0.5, 0.25], ["Sn", "2b", 0, 0, 0.5], ["Sn", "2d", 0, 0.5, 0.75], ["P", "8g", 0.2457, 0.2527, 0.6237]], "relaxed_in": "r²SCAN+rVV10", "starting_structure": "a calculated one from the Open Quantum Materials Database"}, "ground_state": {"method": "r²SCAN+rVV10", "program": "dft", "energy_above_hull_meV_per_atom": 43, "magnetic_order": "none"}, "notes_on_the_results": {"notes": ["The second strongest line, at 355 cm⁻¹, is 95% as strong as the strongest, so a small error could make them change places.", "The Born charges, as means over directions and each element's atoms, are 1.86 for Mg, 2.32 for Hg, 2.69 for Sn and −2.39 for P."]}, "run_times": {"this_property": ["r²SCAN+rVV10 finite-difference Γ-point phonons with their ground state (8 atoms, 128 k-points): 4.2 min on 16 vCPUs (Intel Xeon).", "r²SCAN DFPT permittivity and Born charges with their ground state (8 atoms, 128 k-points, 9×9×9 k-mesh for the density and further k-points of its own for the field's response): 1.8 min on 16 vCPUs (Intel Xeon).", "Together these used 96 vCPU-minutes."]}}